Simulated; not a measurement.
{"formula": "MgV3O8", "space_group": "P2_1/c", "property": "electric field gradients and quadrupole couplings", "method": {"name": "r²SCAN+U (U = 1 eV on V)", "program": "dft", "known_error": "In our tests on 74 crystals, none a known magnet or with a U, 83 quadrupole couplings lay typically 10% from the measured ones, but small ones can be far off, and in four salts with nearly degenerate d orbitals Fe's Mössbauer splittings were mostly 1.6 to 3 times too large."}, "notes": ["The gradients are for atoms at rest. Vzz is the tensor's principal value of largest size. A coupling is the size of eQVzz/h, for the isotope's tabulated quadrupole moment Q (Stone, IAEA, INDC(NDS)-0833, 2021). A site's number counts its element's sites in the structure's order.", "The gradients are those of the magnetic state, whose order, uneven filling of the orbitals or slight distortion can give a site a gradient or an asymmetry that the structure's symmetry forbids. Where it makes a site's atoms differ, the largest is given. An NQR line leaves out the hyperfine field of that order, which would split it.", "The remaining notes are on the crystal's structure and ground state.", "r²SCAN+U can choose the wrong magnetic order, or give one to a crystal that really has none.", "A U can give moments to a compound with one d electron that really has none, as it does the metal SrVO₃, and VO₂, whose ions really pair."], "caution": "Some of these results are doubtful; see the notes after them.", "structure": {"cell": {"a": 7.733, "b": 8.546, "c": 10.354, "beta": 119.47}, "sites": [["Mg", "4e", 0.2021, 0.1853, 0.3842], ["V", "4e", 0.2107, 0.5015, 0.1843], ["V", "4e", 0.2382, 0.6792, 0.8997], ["V", "4e", 0.2754, 0.5074, 0.6221], ["O", "4e", 0.1075, 0.1557, 0.7152], ["O", "4e", 0.1306, 0.6682, 0.2311], ["O", "4e", 0.1886, 0.5041, 0.007], ["O", "4e", 0.1887, 0.6666, 0.5154], ["O", "4e", 0.2034, 0.1526, 0.0235], ["O", "4e", 0.2151, 0.5032, 0.7642], ["O", "4e", 0.461, 0.0148, 0.8039], ["O", "4e", 0.4787, 0.6937, 0.9888]], "relaxed_in": "r²SCAN+U (U = 1 eV on V)", "starting_structure": "a calculated one from the Materials Project"}, "values": {"sites": {"Mg": {"Vzz_1e21_V_per_m2": 1.61, "asymmetry": 0.67, "isotope": "25Mg", "quadrupole_coupling_size_MHz": 7.73, "highest_NQR_line_MHz": 2.16}, "V1": {"Vzz_1e21_V_per_m2": 5.15, "asymmetry": 0.48, "Vzz_axis": "towards a neighbouring O", "isotope": "51V", "quadrupole_coupling_size_MHz": 6.47, "highest_NQR_line_MHz": 1.35}, "V2": {"Vzz_1e21_V_per_m2": 5.23, "asymmetry": 0.59, "Vzz_axis": "towards a neighbouring O", "isotope": "51V", "quadrupole_coupling_size_MHz": 6.57, "highest_NQR_line_MHz": 1.36}, "V3": {"Vzz_1e21_V_per_m2": 5.44, "asymmetry": 0.18, "Vzz_axis": "towards a neighbouring O", "isotope": "51V", "quadrupole_coupling_size_MHz": 6.84, "highest_NQR_line_MHz": 1.46}, "O1": {"Vzz_1e21_V_per_m2": 2.51, "asymmetry": 0.94, "isotope": "17O", "quadrupole_coupling_size_MHz": 1.56, "highest_NQR_line_MHz": 0.415}, "O2": {"Vzz_1e21_V_per_m2": -3.96, "asymmetry": 0.96, "isotope": "17O", "quadrupole_coupling_size_MHz": 2.45, "highest_NQR_line_MHz": 0.651}, "O3": {"Vzz_1e21_V_per_m2": 4.0, "asymmetry": 0.36, "isotope": "17O", "quadrupole_coupling_size_MHz": 2.48, "highest_NQR_line_MHz": 0.724}, "O4": {"Vzz_1e21_V_per_m2": 3.92, "asymmetry": 0.85, "isotope": "17O", "quadrupole_coupling_size_MHz": 2.43, "highest_NQR_line_MHz": 0.658}, "O5": {"Vzz_1e21_V_per_m2": -2.51, "asymmetry": 0.56, "isotope": "17O", "quadrupole_coupling_size_MHz": 1.55, "highest_NQR_line_MHz": 0.441}, "O6": {"Vzz_1e21_V_per_m2": 3.42, "asymmetry": 0.12, "isotope": "17O", "quadrupole_coupling_size_MHz": 2.12, "highest_NQR_line_MHz": 0.633}, "O7": {"Vzz_1e21_V_per_m2": 4.45, "asymmetry": 0.17, "isotope": "17O", "quadrupole_coupling_size_MHz": 2.75, "highest_NQR_line_MHz": 0.821}, "O8": {"Vzz_1e21_V_per_m2": 1.06, "asymmetry": 0.23, "isotope": "17O", "quadrupole_coupling_size_MHz": 0.654, "highest_NQR_line_MHz": 0.194}}}, "ground_state": {"method": "r²SCAN+U", "program": "dft", "energy_above_hull_meV_per_atom": 3, "magnetic_order": "ferromagnetic", "kind_of_order_is_decided_in_this_method": false}, "notes_on_the_results": {"notes": ["By Löwdin's projections, V1's d orbitals hold 3.20 electrons, and dxy + dx²−y² − (dxz + dyz)/2 − dz² is +0.16, with z along the axis of Vzz; V2's d orbitals hold 3.21 electrons, and dxy + dx²−y² − (dxz + dyz)/2 − dz² is +0.34, with z along the axis of Vzz; V3's d orbitals hold 3.23 electrons, and dxy + dx²−y² − (dxz + dyz)/2 − dz² is +0.18, with z along the axis of Vzz. These counts move charge from anions to cations, so they compare only between sites with like neighbours, and to about 0.03 electron. A positive imbalance makes Vzz more positive, but uneven p orbitals, which aren't counted, often outweigh it.", "Where the asymmetry is near 1, Vzz's sign and axis say little.", "The remaining notes are on the crystal's structure and ground state.", "The magnetic order is undecided, since the lowest states are too close to rank with confidence.", "The electrons with a U may settle in several states, and this is the lowest that a search found in this cell."]}, "run_times": {"this_property": ["r²SCAN+U single point with electric field gradients (48 atoms, 60 k-points, spin-polarised): 68 s on 16 vCPUs (AMD EPYC).", "r²SCAN+U single point (48 atoms, 60 k-points, spin-polarised): 95 s on 16 vCPUs (AMD EPYC).", "Together these used 43 vCPU-minutes."]}}